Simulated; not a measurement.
{"formula": "NbCo2", "space_group": "Fd-3m", "property": "a calculation that gave no result", "of": "relaxed structure and ground state", "method": {"name": "r²SCAN", "program": "ABINIT 10.8.3", "in_general": "The crystal is relaxed with density functional theory in ABINIT, a plane-wave PAW code, using r²SCAN, a meta-GGA functional, with spin. DFT starts from a learned potential's guess (PET-MAD or PET-OMat) where that lies near the starting structure, and from the starting structure too where the guess goes far. A few collinear magnetic orders are tried wherever a moment survives, and the relaxation keeps the starting symmetry unless such an order lowers it. All this is at 0 K, for perfectly ordered crystals, without zero-point energy, spin–orbit coupling, a Hubbard U or long-range dispersion forces. ABINIT's PAW files are the JTH set, which was made with PBE."}, "notes": ["Its times may leave out other runs that it had begun."], "structure": {"relaxed_in": null, "starting_structure": "a measured one from the Crystallography Open Database", "before_relaxation": {"space_group": "Fd-3m", "origin_choice": 2, "cell": {"a": 6.774}, "sites": [["Nb", "8a", 0.125, 0.125, 0.125], ["Co", "16d", 0.5, 0.5, 0.5]]}}, "notes_on_the_results": {"notes": ["The electrons did not reach self-consistency."]}, "run_times": {"this_calculation": ["ABINIT, r²SCAN single point, with its SCF unconverged, 2 runs (6 atoms, 4×4×4 k-mesh, spin-polarised, light settings): 26 to 37 min each on 16 vCPUs (AMD EPYC).", "ABINIT, check of an input that wasn't run, unfinished: 2 s on 16 vCPUs (AMD EPYC).", "Together these used 17 vCPU-hours."]}}